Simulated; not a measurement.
{"formula": "Ni4Ir2GaSi", "space_group": "P-4m2", "property": "Mössbauer parameters", "of": {"nucleus": "193Ir"}, "method": {"name": "r²SCAN", "program": "dft", "known_error": "These runs use the DFT code's usual PAW data, as the ground state did."}, "notes": ["The hyperfine field rests on the calculated magnetic order, leaves out its orbital and dipolar parts, which can be as large, and isn't given as a value. It has hardly been tested at this nucleus, and may be several times off.", "Spin–orbit coupling is left out, which can move the gradients at and beside Ir. In our tests it moved some heavy elements' by next to nothing, and Bi's in Bi₂Se₃ by over half.", "The gradients are those of the magnetic state, whose order, uneven filling of the orbitals or slight distortion can give a site a gradient or an asymmetry that the structure's symmetry forbids.", "The remaining notes are on the crystal's structure and ground state.", "r²SCAN can give a metal moments that are too large, or that the real one lacks, and can choose the wrong order."], "caution": "The crystal's structure or ground state is in some doubt; see the notes after the results.", "structure": {"cell": {"a": 3.778, "c": 6.749}, "sites": [["Ni", "1a", 0, 0, 0], ["Ni", "1c", 0.5, 0.5, 0.5], ["Ni", "2g", 0, 0.5, 0.2603], ["Ir", "2g", 0, 0.5, 0.736], ["Ga", "1b", 0.5, 0.5, 0], ["Si", "1d", 0, 0, 0.5]], "relaxed_in": "r²SCAN", "starting_structure": "a calculated one from the Open Quantum Materials Database"}, "values": {"sites": {"Ir": {"isomer_shift_mm_per_s": 0.12, "quadrupole_splitting_mm_per_s": 1.11, "Vzz_1e21_V_per_m2": 7.14, "asymmetry": 0.24, "Vzz_axis": "along c", "contact_hyperfine_field_T": null}}}, "ground_state": {"method": "r²SCAN", "program": "dft", "energy_above_hull_meV_per_atom": 45, "magnetic_order": "ferromagnetic"}, "notes_on_the_results": {"notes": ["The parameters are for atoms at rest. Velocities are for the γ ray of 73 keV. The splitting has the sign of eQVzz, for the ground level's tabulated quadrupole moment Q of +751 mb (Stone, IAEA, INDC(NDS)-0833, 2021).", "At Ir the calculation gives a contact hyperfine field of −15.1 T, counted as positive along the crystal's net spin moment.", "By Löwdin's projections in the DFT code, Ir's d orbitals hold 8.16 electrons, and dxy + dx²−y² − (dxz + dyz)/2 − dz² is −0.02, with z along the axis of Vzz. These counts move charge from anions to cations, so they compare only between sites with like neighbours, and to about 0.03 electron. A positive imbalance makes Vzz more positive, but uneven p orbitals, which aren't counted, often outweigh it.", "The isomer shift is against Ir metal, from the density at the nucleus by a straight line that is fitted to the measured shifts of 7 sites. So few sites make the known error itself unsure, and five of them are complex ions, which we calculated in salts of our own choice.", "The remaining notes are on the crystal's structure and ground state.", "The crystal's relaxation moved far from the starting structure."]}, "run_times": {"this_property": ["r²SCAN single point with electric field gradients (8 atoms, 4,050 k-points, spin-polarised): 2.7 min on 16 vCPUs (Intel Xeon).", "r²SCAN single point with electric field gradients on a coarser k-mesh as a check (8 atoms, 1,960 k-points, spin-polarised): 4.0 min on 4 vCPUs (Intel Xeon).", "r²SCAN single point (8 atoms, 1,024 k-points, spin-polarised): 4.1 min on 4 vCPUs (AMD EPYC).", "Together these used 76 vCPU-minutes."]}}